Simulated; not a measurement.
{"formula": "LiAc2MnO6", "space_group": "Fm-3m", "property": "relaxed structure and formation energy", "method": {"name": "r²SCAN+U (U = 1.7 eV on Mn)", "program": "dft", "known_error": "On oxides and halides with a U in our tests, it missed measured formation enthalpies by 0.03 eV per atom and volumes by 1% on average."}, "notes": ["A learned potential took the relaxation's first steps, and DFT finished it. No distortion of lower symmetry was looked for, except any that an order of spins or orbitals brings, so the crystal may be unstable against one.", "The values with spin–orbit coupling rest on a further run, with no atom moved and the spins started along c. All the others leave it out.", "The hull is built from a list of measured and predicted phases of these elements, in the same method. Most of those were relaxed by a learned potential and then loosely by DFT, which in a few left the potential's cell as it was.", "The energies of the metals with a U, and of O₂, F₂ and Cl₂, each have a shift that is fitted to measured formation enthalpies.", "The states at the Fermi level are averaged over about 0.1 eV.", "The formation energy is relative to bcc Li, Mn's fitted energy, fcc Ac and O₂'s fitted energy.", "Our list of phases has no other structure of this formula, so none was compared.", "Actinium has no stable isotope, so this crystal is radioactive.", "r²SCAN+U can choose the wrong magnetic order, or give one to a crystal that really has none."], "caution": "Some of these results are doubtful; see the notes after them.", "values": {"formation_energy_eV_per_atom": -2.859, "energy_above_hull_meV_per_atom": 48, "band_gap_eV": 0.0, "states_at_fermi_level_per_eV_per_atom": 0.62, "unenhanced_sommerfeld_coefficient_mJ_per_K2_per_mol_of_atoms": 1.46, "density_g_per_cm3": 8.53, "volume_Å3_per_atom": 11.91, "magnetic_order": "ferromagnetic", "kind_of_order_is_decided_in_this_method": false, "net_moment_μB_per_formula_unit": 2.0, "formation_energy_with_spin_orbit_eV_per_atom": -2.856, "band_gap_with_spin_orbit_eV": 0.0, "states_at_fermi_level_with_spin_orbit_per_eV_per_atom": 0.68, "dimensions_of_bonding": 3, "is_polar": false, "nearest_neighbours_Å": {"Mn–O": 1.88, "Li–O": 2.02, "Ac–O": 2.76}, "neighbours": {"Li": "6 O at 2.02 Å [LiO₆ octahedron]", "Mn": "6 O at 1.88 Å [MnO₆ octahedron]", "Ac": "12 O at 2.76 Å [AcO₁₂ cuboctahedron]", "O": "1 Mn at 1.88 Å, 1 Li at 2.02 Å and 4 Ac at 2.76 Å"}, "shortest_distances_of_other_pairs_Å": {"Li–Ac": 3.38, "Mn–Ac": 3.38, "Li–Mn": 3.91, "Ac–Ac": 3.91}, "lowest_mixture_of_other_formulas": [{"formula": "LiAc3Mn2O9", "space_group": "P-3m1", "share_of_atoms": 0.5, "formation_energy_eV_per_atom": -3.023, "structure_is_from": "Alexandria"}, {"formula": "Ac2O2(O2)", "space_group": "C2/m", "share_of_atoms": 0.3, "formation_energy_eV_per_atom": -3.186, "structure_is_by_analogy": true}, {"formula": "Li2MnO3", "space_group": "C2/m", "share_of_atoms": 0.2, "formation_energy_eV_per_atom": -2.198, "structure_is_from": "the Materials Project"}], "energy_above_that_mixture_meV_per_atom": 48}, "structure": {"cell": {"a": 7.811}, "sites": [["Li", "4a", 0, 0, 0], ["Mn", "4b", 0.5, 0.5, 0.5], ["Ac", "8c", 0.25, 0.25, 0.25], ["O", "24e", 0.2591, 0, 0]], "relaxed_in": "r²SCAN+U (U = 1.7 eV on Mn)", "before_relaxation": {"source": "a calculated one from the Alexandria database", "space_group": "C2/m", "cell": {"a": 9.698, "b": 5.541, "c": 5.676, "beta": 125.64}, "sites": [["Li", "2a", 0, 0, 0], ["Mn", "2d", 0, 0.5, 0.5], ["Ac", "4i", 0.2506, 0, 0.75], ["O", "4i", 0.2594, 0, 0.2097], ["O", "8j", 0.026, 0.258, 0.287]]}}, "notes_on_the_results": {"notes": ["The crystal's relaxation began in space group C2/m with 10 atoms in the primitive cell, and ended within 0.03 Å of the higher symmetry of space group Fm-3m.", "Through its 6 O, Li shares faces with 8 Ac, and corners with 6 Mn. Through its 6 O, Mn shares faces with 8 Ac, and corners with 6 Li. Through its 12 O, Ac shares faces with 4 Li, 4 Mn and 6 Ac, and corners with 12 Ac.", "The magnetic order is undecided, since the states that were compared may fill their orbitals differently.", "Occupations of the d shells' natural orbitals, out of 1 for each spin, with U = 1.7 eV on Mn: Mn, majority 0.98 × 3, 0.51 × 2 and minority 0.33 × 2, 0.13 × 3.", "The electrons with a U may settle in several states, and this is the lowest that a search found in this cell.", "The crystal comes out as a metal with its U, which suits insulators: a U favours moments, and an order of charges or orbitals that would open a gap can be missed."]}, "run_times": {"relaxation_and_ground_state": ["The learned potential PET-OMat, first guess at the structure, which DFT may not use (10 atoms): 11 s on 4 vCPUs (Intel Xeon).", "r²SCAN+U single point, 15 runs (10 atoms): from 9 s (48 k-points, spin-polarised, light settings) to 46 s (6×6×6 k-mesh, spin-polarised, light settings) on 4 vCPUs, summing to 5.2 min.", "r²SCAN+U single point, 8 runs (spin-polarised): from 14 s (10 atoms, 6×6×6 k-mesh, light settings) to 3.0 min (20 atoms, 405 k-points) on 16 vCPUs, summing to 10 min.", "r²SCAN+U search for the lowest filling of the orbitals, 2 runs (10 atoms, 3×3×3 k-mesh, spin-polarised, light settings): 11 to 12 s each on 4 vCPUs (Intel Xeon).", "r²SCAN+U relaxation, 8 runs (spin-polarised): from 49 s (10 atoms, 300 k-points, 6 steps) to 5.8 min (20 atoms, 192 k-points, 18 steps) on 16 vCPUs, summing to 21 min.", "r²SCAN+U relaxation, 2 runs (20 atoms, spin-polarised): 6.2 min (405 k-points, 3 steps) and 26 min (192 k-points, 17 steps) on 32 vCPUs (Intel Xeon).", "r²SCAN+U single point with band energies, 2 runs (10 atoms, 810 k-points, spin-polarised): 87 s (bands at 476 k-points) and 92 s (bands at 61 k-points) on 16 vCPUs (Intel Xeon).", "r²SCAN+U single point with density of states (10 atoms, 162 k-points, 1,296-point k-mesh for the density of states, spin-polarised): 27 s on 16 vCPUs (Intel Xeon).", "r²SCAN+U+SOC single point with density of states (10 atoms, 162 k-points, 1,296-point k-mesh for the density of states): 9.6 min on 16 vCPUs (Intel Xeon).", "Together these used 29 vCPU-hours."]}}